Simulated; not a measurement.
{"formula": "DyOs2", "space_group": "P6_3/mmc", "property": "relaxed structure and formation energy", "method": {"name": "r²SCAN", "program": "our DFT code", "known_error": "On compounds of trivalent lanthanides with 4f in the core in our tests, it missed measured volumes by 1.5% and five formation enthalpies by 0.1 eV per atom on average. Its competing phases and elements may have used one too. Put on one zero, their energies agreed within 0.13 meV per atom in nine of ten, but about one magnetic run in fifty ended in another state."}, "notes": ["A learned potential took the relaxation's first steps, and DFT finished it. No distortion of lower symmetry was looked for, except any that an order of spins or orbitals brings, so the crystal may be unstable against one.", "The values with spin–orbit coupling rest on a further run, with no atom moved. All the others leave it out. In our tests on six compounds, our DFT code and VASP differed by 0.01 eV per atom on average in the coupling's effect on the formation energy. The coupling's change in the states at the Fermi level is from a coarse mesh of k-points, which in our tests left it up to 0.06 per eV per atom off.", "The hull is built from a list of measured and predicted phases of these elements, in the same method. Most of those were relaxed by a learned potential and then loosely by DFT, which in a few left the potential's cell as it was.", "The states at the Fermi level are averaged over about 0.1 eV.", "A label such as Os1 counts that element's sites, in the structure's order.", "The formation energy is relative to hcp Dy (taken without spin, though weak 5d moments would lower it by about 20 meV per atom) and hcp Os.", "Dy is calculated as trivalent, with its 4f electrons held in the core, so their moment and levels are left out. Its PAW file is pslibrary's, regenerated with an added f projector that was set by agreement with VASP.", "Holding 4f in the core leaves false steps in formation energy from one lanthanide to the next. The energy above the hull mostly cancels these steps. A frozen 4f shell overstates the lanthanides' contraction. In our r²SCAN tests against measured cells, insulators' volumes were typically 2% too large with Pr or Nd and 1 to 2% too small with Dy to Tm, against 0.5% too large with Y, La or Lu.", "Its values with spin–orbit coupling are our DFT code's without it, plus the changes that VASP finds in r²SCAN, since our DFT code can't add it with our PAW files that hold 4f electrons in the core."], "values": {"formation_energy_eV_per_atom": -0.366, "energy_above_hull_meV_per_atom": 0, "band_gap_eV": 0.0, "states_at_fermi_level_per_eV_per_atom": 1.0, "unenhanced_sommerfeld_coefficient_mJ_per_K2_per_mol_of_atoms": 2.35, "density_g_per_cm3": 16.91, "volume_Å3_per_atom": 17.77, "magnetic_order_without_4f_moments": "none", "formation_energy_with_spin_orbit_eV_per_atom": -0.412, "band_gap_with_spin_orbit_eV": 0.0, "states_at_fermi_level_with_spin_orbit_per_eV_per_atom": 0.95, "dimensions_of_bonding": 3, "is_polar": false, "nearest_neighbours_Å": {"Os–Os": 2.56, "Dy–Os": 3.09}, "neighbours": {"Dy": "12 Os (3 at 3.09, 6 at 3.10 and 3 at 3.17 Å) and 4 Dy (3 at 3.25 and 1 at 3.28 Å)", "Os1": "6 Os at 2.72 Å and 6 Dy at 3.09 Å [icosahedron]", "Os2": "6 Os (2 at 2.56, 2 at 2.70 and 2 at 2.72 Å) and 6 Dy (4 at 3.10 and 2 at 3.17 Å) [icosahedron]"}, "lowest_mixture_of_other_formulas": [{"formula": "DyOs3", "space_group": "R-3m", "share_of_atoms": 0.821, "formation_energy_eV_per_atom": -0.112, "structure_is_by_analogy": true}, {"formula": "Dy5Os2", "space_group": "C2/c", "share_of_atoms": 0.179, "formation_energy_eV_per_atom": -0.317, "structure_is_by_analogy": true}], "energy_above_that_mixture_meV_per_atom": -218}, "structure": {"cell": {"a": 5.261, "c": 8.897}, "sites": [["Dy", "4f", "1/3", "2/3", 0.0656], ["Os", "2a", 0, 0, 0], ["Os", "6h", 0.8289, 0.6578, 0.25]], "relaxed_in": "r²SCAN", "before_relaxation": {"source": "a calculated one from the Materials Project", "space_group": "P6_3/mmc", "cell": {"a": 5.268, "c": 8.921}, "sites": [["Dy", "4f", "1/3", "2/3", 0.0656], ["Os", "2a", 0, 0, 0], ["Os", "6h", 0.8288, 0.6576, 0.25]]}}, "notes_on_the_results": {"notes": ["Learned potentials relaxed some other structures of this formula and put them higher, and DFT didn't calculate them. The nearest is in space group Fd-3m, and is estimated to lie about 60 meV per atom higher.", "The relaxed crystal is itself among the listed phases, one from the Materials Project, and the Materials Project or the COD lists a sample in its space group.", "No lower state came from starting with parallel or opposed spins. The first, coarse run had moments, which died in the relaxation."]}, "run_times": {"relaxation_and_ground_state": ["The learned potential PET-OMat, first guess at the structure, which DFT may not use (12 atoms): 8 s on 4 vCPUs (AMD EPYC).", "Our DFT code, r²SCAN single point, 14 runs (12 atoms): from 10 s (196 k-points, light settings) to 39 s (196 k-points, spin-polarised, light settings) on 4 vCPUs (AMD EPYC), summing to 5.0 min.", "Our DFT code, r²SCAN single point, 5 runs (spin-polarised, light settings): from 13 s (12 atoms, 196 k-points) to 36 s (24 atoms, 96 k-points) on 16 vCPUs (AMD EPYC), summing to 2.1 min.", "Our DFT code, r²SCAN relaxation, 2 runs (12 atoms, 245 k-points, spin-polarised, 6 steps): 16 to 17 s each on 16 vCPUs (AMD EPYC).", "Our DFT code, r²SCAN single point with band energies (12 atoms, 320 k-points, bands at 125 k-points): 13 s on 16 vCPUs (AMD EPYC)."]}}